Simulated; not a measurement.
{"subject": "A step of wet etching: the In–O bond of In(OH)₂(H₂O)–OIn(OH)₂(H₂O), attacked in water by H₃O⁺ (hydrolysis), with 3 further water molecules", "context": "The cluster is a free molecule that stands for one site of In₂O₃, with no lattice to hold it. A metal starts with at most four neighbours here, fewer than it has in many solids, and so may react far more easily than its film. Its levels include its uptake of water, which is taken to be fast, so they aren't like for like with a nonmetal's. It can take up only the case's own few waters, which it shares with any second metal, so it may still have too few. The etchant is met in acid baths. Clusters and etchants are crossed systematically, so this needn't be a workable etch, and one step's rate isn't a film's etch rate.", "cluster_smiles": "[OH][In]([OH])(<-[OH2])[O:2][In:1]([OH])([OH])<-[OH2]", "etchant_smiles": "[OH3+:3]", "numbered_atoms": "1 is the centre, 2 leaves it, and 3 or an atom like it attacks. Protons on N, O, S and halogens are free to move, so the names are of the starting forms.", "total_charge": 1, "method": {"search": "A learned potential (OrbMol-v2), with a correction for the solvent that we fitted to DFT, searched at random for the complexes, intermediates and saddles, with protons passing directly or by way of the other molecules. It kept only paths on which the named etchant breaks the named bond, though a water may bind the centre too, and which leave the cluster's other bonds whole. So an attack by another of the molecules, on another bond or on a capping group may be faster. It also left out structures with a further bridge to a metal, which can be much lower. Most of that search ran on a quicker network that we taught to copy the potential, which then refined the lowest. A second search tried more of the waters on each metal, and other ways of sharing them and their protons, at the minima and saddles of the likelier paths, and a third did so again at those that then seemed to decide the barrier. DFT converged those that seemed clearly lower, and ωB97M-V chose among them. B3LYP-D4 binds each of a metal's ligands about 10 kJ/mol more weakly than ωB97M-V. That, and its liking for H₃O⁺, were then allowed for in choosing those forms, the paths and the side wells. All structures are closed shells, so no path by way of radicals, or of the solid's own electrons and holes, was searched.", "structures_and_vibrations": "B3LYP-D4 in PySCF, in a C-PCM continuum of water with SMD's radii (but at least 2 Å for metals), then converged the lowest candidates, followed each saddle downhill to both its ends by relaxations in short steps, and gave the vibrations, by differences of its forces. Its basis is def2-SVP on H to F, and def2-TZVP on heavier atoms without the main groups' f functions, with diffuse functions on N, chalcogens and halogens. Every structure, vibration and energy here is from DFT or beyond. ", "energies": "Final energies are single points by PySCF, in the def2-TZVPD basis with density fitting, in SMD's continuum of water at 25 °C, with SMD18's radii for Br and I and at least 2 Å for each metal. Elements past Kr have def2's scalar-relativistic core potentials, and there is no other relativity, no spin–orbit coupling and no counterpoise correction. The second continuum is C-PCM, with 1.2 times the van der Waals radii (1.32 Å for H, and at least 2.4 Å for metals) and no surface tensions. The values in a vacuum are on the same structures. There most ions with two or more negative charges don't bind their last electrons, which only the basis holds in. CCSD(T) is a composite estimate of its basis limit in a vacuum, with ωB97M-V's solvation energy added: Hartree–Fock in quadruple zeta, MP2's correlation extrapolated from triple and quadruple zeta (both by PySCF), and Psi4's DLPNO-CCSD(T) less its local MP2 in triple zeta, with its normal cut-offs, but for a tight one on pairs and looser ones on triples. The bases are jun-cc-pV(n+d)Z for H, B to F and Al to Cl, cc-pwCVnZ for the d block, and aug-cc-pwCVnZ less its highest diffuse shell for the heavier p block, with core potentials from Cu on. The d block's outer cores and the heavier p block's d shells are correlated, and other cores are frozen. On 14 small reactions of ours, the local approximation was 0.014 eV (0.6% of their mean size) from canonical CCSD(T) on average, and at most 0.04 eV (3%), and bound every complex a little too weakly.", "charges_and_bond_orders": "Charges, Wiberg's bond orders (both in intrinsic atomic orbitals) and frontier levels are ωB97M-V's in SMD. Atoms are numbered by their lines in that point's own structure, and angles are in degrees.", "free_energies": "A free energy adds to each method's energy the zero-point and thermal terms of a rigid rotor and harmonic oscillator, with Grimme's free-rotor entropy for soft modes, at 1 mol/L. Each state is the lowest arrangement that was found for it, with no symmetry number or entropy of conformers, so values are for one bond. Changes of conformer and of hydrogen bonds, the moves of protons away from an intermediate's centre or within the reactants' and products' complexes, and a metal's uptake of water are all taken to be fast.", "barriers_and_rates": "The barrier is the largest rise in free energy along the path, from the separate reactants, their complex, or any intermediate that is reached before that rise's top. B3LYP-D4, with estimated thermal terms, judges which minima off the path are so reached. But where such a minimum seemed deep enough to raise the barrier, and its way in lay within about 30 kJ/mol of that top, ωB97M-V at 25 °C settles it for all methods. Every method's barrier is along the path that is lowest by ωB97M-V, which needn't be its own lowest. Rates are Eyring's, with no tunnelling or recrossing. The continuum is that of pure water at 25 °C at every temperature, which is a rough stand-in for a hot or concentrated bath, and its own entropy is counted in the energy. Bringing molecules together costs a gas's entropy here, so a barrier from the separate reactants probably grows too fast with temperature, by roughly 15 kJ/mol in 100 K, and these rates give no reliable activation energy."}, "known_errors": "These calculations missed their check against measurements, in every method. On 31 measured rates of molecules in water, ωB97M-V's barriers are 13 kJ/mol (17%) off on average, which is over a hundredfold in rate. It orders 49 of 53 clearly different pairs of molecules' rates rightly, but its differences are about as far off as the measured ones are large. Against 19 etch rates of Si, Ge and their compounds, each taken as one site's barrier, it's 27 kJ/mol (30%) off, and orders only 16 of 21 clear pairs rightly, so it doesn't predict selectivities. Its 22 activation energies are 30 kJ/mol (51%) too low on average. No molecule tested an oxidation, fluoride's attack on Si, or any bond of Si or Ge but Si–O, and nothing tested HfO₂, ZrO₂, a low-k film or any III–V compound but AlN. For metals, ωB97M-V's barriers are 15 kJ/mol (29%) too low on average for eight exchanges on dissolved Al and Ga. Against nine etch rates of metals' oxides they are 44 (54%) too low, and order only 8 of 14 clear pairs rightly. Water's own path also runs in such a bath, so a barrier above water's doesn't mean that this etchant slows the step. In our own tests, three new searches in place of the one, with an earlier and less thorough way of following them up, moved 102 barriers by 4 kJ/mol (6%) on average, 13 of them by over 10, and by at most 26. Converging and vibrating the structures again in a triple-zeta basis on every atom moved 21 smaller cases' barriers by 1.2 kJ/mol (1.4%) on average, and by at most 4. The forces leave out the grid's response. Adding it, on a finer grid, moved 34 structures' free energies by 0.3 kJ/mol on average (0.4% of a typical barrier), and by at most 3.", "separate_reactants": {"about": "The zero of every level is the cluster alone at 1 mol/L, and the etchant together with its waters at 1 mol/L, each in the continuum. The cluster's form has OH(In) and OH(In)(In) in place of the named form's O(In)(In) and OH₂(In), since none was found that is clearly lower by ωB97M-V. Its metal has taken up no more water there, so the other levels include any that it then binds.", "cluster": {"centre": "In6", "centre's_charge": 1.66, "centre's_neighbours": [{"atoms": "In6–O5", "group": "OH(In), which leaves", "length_ang": 2.16, "bond_order": 0.38, "charge": -0.91, "hydrogen_bonds_accepted": 0}, {"atoms": "In6–O7", "group": "OH", "length_ang": 2.063, "bond_order": 0.56, "charge": -0.96, "hydrogen_bonds_accepted": 1, "angle_from_the_leaving_atom": 94}, {"atoms": "In6–O8", "group": "OH", "length_ang": 2.091, "bond_order": 0.5, "charge": -0.92, "hydrogen_bonds_accepted": 1, "angle_from_the_leaving_atom": 99}, {"atoms": "In6–O9", "group": "OH", "length_ang": 2.041, "bond_order": 0.64, "charge": -0.98, "hydrogen_bonds_accepted": 0, "angle_from_the_leaving_atom": 112}], "highest_filled_eV": -10.6, "lowest_empty_eV": -0.136}, "etchant_with_its_waters": {"molecules": "H₃O⁺ + 3 H₂O", "highest_filled_eV": -12.24, "imaginary_modes_counted_as_real_per_cm": ["30i"]}}, "mechanism": "hydrolysis, in which the metal's uptake of water isn't counted as a step of its own", "lowest_path_found": [{"point": "the reactants' complex", "molecules": "In₂H₁₅O₁₀⁺ + H₂O", "free_energy_at_25_C_kJ_per_mol": {"ωB97M-V": -96.7, "PBE0-D3(BJ)": -81.4, "r²SCAN-D4": -102.0, "LC-ωPBE-D3(BJ)": -88.2, "ωB97M-V in C-PCM": -118.6}, "energy_without_thermal_terms_by_ωB97M-V_kJ_per_mol": -169.1, "centre": "In6", "centre's_charge": 1.62, "centre's_neighbours": [{"atoms": "In6–O5", "group": "OH(In), which leaves", "length_ang": 2.125, "bond_order": 0.41, "charge": -0.9, "hydrogen_bonds_accepted": 0}, {"atoms": "In6–O7", "group": "OH", "length_ang": 2.047, "bond_order": 0.62, "charge": -0.98, "hydrogen_bonds_accepted": 0, "angle_from_the_leaving_atom": 123}, {"atoms": "In6–O8", "group": "OH₂", "length_ang": 2.259, "bond_order": 0.29, "charge": -0.76, "hydrogen_bonds_accepted": 0, "angle_from_the_leaving_atom": 83}, {"atoms": "In6–O9", "group": "OH₂", "length_ang": 2.284, "bond_order": 0.28, "charge": -0.74, "hydrogen_bonds_accepted": 0, "angle_from_the_leaving_atom": 87}, {"atoms": "In6–O13", "group": "OH", "length_ang": 2.084, "bond_order": 0.5, "charge": -0.93, "hydrogen_bonds_accepted": 1, "angle_from_the_leaving_atom": 109}]}, {"point": "saddle 1", "what": "Between the two ends of its descents, In6–O5 breaks.", "unstable_mode_per_cm": "79i", "that_mode_mostly_changes": ["O5–In6"], "free_energy_at_25_C_kJ_per_mol": {"ωB97M-V": -52.9, "PBE0-D3(BJ)": -34.5, "r²SCAN-D4": -58.8, "LC-ωPBE-D3(BJ)": -43.6, "ωB97M-V in C-PCM": -77.9}, "energy_without_thermal_terms_by_ωB97M-V_kJ_per_mol": -116.9, "centre": "In6", "centre's_charge": 1.6, "centre's_neighbours": [{"atoms": "In6–O5", "group": "OH(In), which leaves", "length_ang": 2.954, "bond_order": 0.08, "charge": -0.9, "hydrogen_bonds_accepted": 1}, {"atoms": "In6–O4", "group": "OH₂", "length_ang": 2.328, "bond_order": 0.24, "charge": -0.72, "hydrogen_bonds_accepted": 0, "angle_from_the_leaving_atom": 74}, {"atoms": "In6–O7", "group": "OH", "length_ang": 2.069, "bond_order": 0.59, "charge": -1.0, "hydrogen_bonds_accepted": 0, "angle_from_the_leaving_atom": 155}, {"atoms": "In6–O8", "group": "OH", "length_ang": 2.116, "bond_order": 0.47, "charge": -0.92, "hydrogen_bonds_accepted": 1, "angle_from_the_leaving_atom": 87}, {"atoms": "In6–O9", "group": "OH₂", "length_ang": 2.242, "bond_order": 0.29, "charge": -0.76, "hydrogen_bonds_accepted": 0, "angle_from_the_leaving_atom": 56}, {"atoms": "In6–O10", "group": "OH", "length_ang": 2.094, "bond_order": 0.49, "charge": -0.91, "hydrogen_bonds_accepted": 1, "angle_from_the_leaving_atom": 81}]}, {"point": "the products' complex", "molecules": "InH₁₀O₆⁺ + InH₇O₅", "free_energy_at_25_C_kJ_per_mol": {"ωB97M-V": -69.4, "PBE0-D3(BJ)": -54.8, "r²SCAN-D4": -74.1, "LC-ωPBE-D3(BJ)": -62.6, "ωB97M-V in C-PCM": -91.9}, "energy_without_thermal_terms_by_ωB97M-V_kJ_per_mol": -129.1, "centre": "In6", "centre's_charge": 1.61, "centre's_neighbours": [{"atoms": "In6–O5", "group": "OH₂(In), which leaves", "length_ang": 3.983, "bond_order": 0, "charge": -0.76, "hydrogen_bonds_accepted": 0}, {"atoms": "In6–O7", "group": "OH", "length_ang": 2.066, "bond_order": 0.57, "charge": -1.0, "hydrogen_bonds_accepted": 0}, {"atoms": "In6–O8", "group": "OH", "length_ang": 2.084, "bond_order": 0.49, "charge": -0.91, "hydrogen_bonds_accepted": 1}, {"atoms": "In6–O9", "group": "OH₂", "length_ang": 2.24, "bond_order": 0.3, "charge": -0.76, "hydrogen_bonds_accepted": 0}, {"atoms": "In6–O10", "group": "OH₂", "length_ang": 2.333, "bond_order": 0.24, "charge": -0.71, "hydrogen_bonds_accepted": 0}, {"atoms": "In6–O11", "group": "OH₂", "length_ang": 2.23, "bond_order": 0.31, "charge": -0.76, "hydrogen_bonds_accepted": 0}, {"atoms": "In6–O12", "group": "OH₂", "length_ang": 2.33, "bond_order": 0.24, "charge": -0.72, "hydrogen_bonds_accepted": 0}], "imaginary_modes_counted_as_real_per_cm": ["84i"]}], "barrier": {"at_25_C_kJ_per_mol": {"ωB97M-V": 43.7, "PBE0-D3(BJ)": 46.9, "r²SCAN-D4": 43.2, "LC-ωPBE-D3(BJ)": 44.5, "ωB97M-V in C-PCM": 40.7}, "range_over_the_methods_kJ_per_mol": 6.2, "that_range_as_percent_of_ωB97M-V's_barrier": 14, "by_ωB97M-V_it_runs": "from the reactants' complex to saddle 1", "its_parts_by_ωB97M-V_kJ_per_mol": {"energy_in_a_vacuum": 74.8, "the_continuum": -22.6, "zero_point_energy": -7.0, "thermal_enthalpy": 0.9, "minus_T_times_entropy": -2.4}, "the_same_rise_by_the_structures'_B3LYP-D4_kJ_per_mol": 49.1}, "rates": [{"celsius": 25, "barrier_by_ωB97M-V_kJ_per_mol": 43.7, "log10_of_the_rate_per_second_with_1_mol_per_L_of_etchant": {"ωB97M-V": 5.1, "PBE0-D3(BJ)": 4.6, "r²SCAN-D4": 5.2, "LC-ωPBE-D3(BJ)": 5.0, "ωB97M-V in C-PCM": 5.7}}, {"celsius": 80, "barrier_by_ωB97M-V_kJ_per_mol": 43.3, "log10_of_the_rate_per_second_with_1_mol_per_L_of_etchant": {"ωB97M-V": 6.5, "PBE0-D3(BJ)": 6.0, "r²SCAN-D4": 6.5, "LC-ωPBE-D3(BJ)": 6.3, "ωB97M-V in C-PCM": 6.9}}, {"celsius": 160, "barrier_by_ωB97M-V_kJ_per_mol": 42.7, "log10_of_the_rate_per_second_with_1_mol_per_L_of_etchant": {"ωB97M-V": 7.8, "PBE0-D3(BJ)": 7.4, "r²SCAN-D4": 7.9, "LC-ωPBE-D3(BJ)": 7.7, "ωB97M-V in C-PCM": 8.2}}], "net_reaction": {"about": "That bond's reaction with the neutral reagent, between separate molecules in the continuum with no explicit water, each at 1 mol/L but for water, which is pure. The form of [OH][In]([OH])(<-[OH2])[O][In]([OH])([OH])<-[OH2] that is used has OH(In) and OH(In)(In) in place of the named form's O(In)(In) and OH₂(In), since none was found that is clearly lower by ωB97M-V. Against eight measured equilibria, ωB97M-V's net reactions are 28 kJ/mol (109%) too favourable for the four in which HF replaces a borate's OH, and 6 (47%) off on average for the rest.", "smiles": "O + [OH][In]([OH])(<-[OH2])[O][In]([OH])([OH])<-[OH2] >> [OH][In]([OH])([OH])<-[OH2] + [OH][In]([OH])([OH])<-[OH2]", "free_energy_at_25_C_kJ_per_mol": {"ωB97M-V": 30.0, "PBE0-D3(BJ)": 34.8, "r²SCAN-D4": 37.1, "LC-ωPBE-D3(BJ)": 31.7, "CCSD(T)": 29.2, "ωB97M-V in C-PCM": 39.4}, "energy_without_thermal_terms_by_ωB97M-V_kJ_per_mol": 70.7}, "starts_in_the_search": 11657, "series": ["M(OH)₂(H₂O)–OM(OH)₂(H₂O), in which what changes is the element M", "In(OH)₂(H₂O) bound to a metal through O, in which what changes is the group that leaves", "In(OH)₂(H₂O)–OIn(OH)₂(H₂O) with each etchant"], "structures_ang": {"the separate cluster": ["O 0.322 1.838 3.271", "In 0.537 1.237 1.348", "O 1.541 2.060 -0.217", "O 1.267 -0.824 1.585", "O -1.245 0.577 0.370", "In -0.916 -0.709 -1.333", "O 0.227 0.681 -2.341", "O 0.391 -2.078 -0.445", "O -2.656 -1.521 -2.023", "H 0.375 2.805 3.319", "H 1.168 1.620 -1.017", "H 0.954 -1.406 0.780", "H 2.234 -0.898 1.639", "H 0.788 0.245 -3.000", "H -0.058 -2.907 -0.220", "H -1.901 0.219 0.989", "H -3.028 -0.939 -2.705"], "the reactants' complex": ["O -0.683 -1.635 1.838", "In 0.191 0.221 1.400", "O 1.604 2.091 -1.626", "O 1.826 -0.949 0.377", "O -1.131 0.451 -0.327", "In -0.971 -0.944 -1.921", "O -2.434 -1.222 -3.325", "O -1.729 -2.399 -0.370", "O -0.073 0.749 -3.165", "O 1.541 0.037 3.279", "O -1.317 1.276 2.813", "O 1.070 2.064 0.975", "O 0.899 -1.860 -1.836", "H -1.359 -1.546 2.526", "H 1.722 3.017 -1.885", "H -1.330 -2.150 0.550", "H 1.519 -1.320 -0.530", "H -3.070 -1.877 -2.999", "H -1.465 -3.316 -0.548", "H 0.542 1.304 -2.591", "H -0.739 1.360 -3.519", "H 1.373 0.724 3.947", "H -1.051 1.353 -0.676", "H 1.417 -0.808 3.744", "H -2.190 0.849 2.841", "H -1.489 2.199 2.563", "H 1.876 2.188 1.498", "H 1.410 2.108 -0.639", "H 1.448 -1.582 -2.585", "H 2.595 -0.386 0.190"], "saddle 1": ["O -0.534 1.785 1.281", "In -1.633 -0.131 0.918", "O -3.467 0.583 1.546", "O 3.268 -0.851 -0.164", "O 0.098 -1.130 0.330", "In 1.840 0.498 -1.413", "O 3.384 0.828 -2.751", "O 0.076 1.245 -2.313", "O 1.107 -1.558 -1.925", "O 1.785 1.764 0.253", "O -2.754 -2.151 0.687", "O -1.130 -0.761 3.105", "O -1.977 0.236 -1.252", "H -0.991 2.566 0.933", "H -3.366 1.495 1.858", "H 0.044 2.210 -2.219", "H 3.695 -1.548 -0.691", "H 3.044 1.334 -3.504", "H 0.419 1.791 0.870", "H 0.472 -1.546 -2.660", "H 0.566 -1.626 -1.062", "H 3.997 -0.342 0.228", "H 0.629 -1.444 1.076", "H 2.449 1.514 0.913", "H -3.351 -2.361 1.425", "H -2.149 -2.908 0.618", "H -1.448 -0.122 3.765", "H -0.179 -0.860 3.280", "H -1.151 0.686 -1.708", "H -2.742 0.806 -1.425"], "the products' complex": ["O -2.141 -0.575 0.988", "In -1.401 1.165 1.866", "O -0.430 2.307 0.422", "O -1.696 1.674 3.835", "O 0.602 0.302 2.391", "In 1.148 -0.976 -1.341", "O 0.402 -1.860 -3.052", "O 2.050 -0.199 0.370", "O -0.073 0.876 -1.660", "O 2.882 -0.036 -2.587", "O -0.351 -2.029 -0.068", "O 2.574 -2.798 -1.063", "O -3.466 2.184 1.336", "H -2.676 -1.082 1.617", "H -0.960 3.086 0.192", "H 1.187 0.083 1.565", "H -2.599 2.006 3.952", "H 1.091 -1.886 -3.733", "H 2.551 0.604 0.161", "H -0.236 1.462 -0.826", "H -0.943 0.690 -2.047", "H 2.571 0.465 -3.360", "H 0.546 -0.512 2.915", "H 3.426 0.590 -2.078", "H -1.091 -1.447 0.366", "H -0.807 -2.735 -0.553", "H 2.206 -3.636 -1.391", "H 2.818 -2.964 -0.137", "H -3.695 2.103 0.395", "H -3.488 3.137 1.524"]}, "run_times": ["search by a learned potential (OrbMol-v2) plus a model of solvation (30 atoms): 769 s on 32 vCPUs (AMD EPYC).", "convergence of saddles, with the descents to their ends, by B3LYP-D4 in C-PCM water, in PySCF, 2 runs (30 atoms): 849 to 995 s each on 16 vCPUs (AMD EPYC, Intel Xeon).", "relaxation of the lowest candidates by B3LYP-D4 in C-PCM water, in PySCF, 5 runs (30 atoms): 219 to 574 s each on 16 vCPUs (AMD EPYC).", "search by a learned potential (OrbMol-v2) plus a model of solvation, 7 runs (13 to 30 atoms): 74 to 1,080 s each on 16 vCPUs (AMD EPYC, Intel Xeon).", "vibrations by B3LYP-D4 in C-PCM water, in PySCF, 3 runs (30 atoms): 836 to 970 s each on 32 vCPUs (AMD EPYC).", "def2-TZVPD single points in PySCF, in four functionals in SMD water, and in ωB97M-V also in C-PCM and a vacuum, 6 runs (30 atoms): 716 to 1,302 s each on 8 vCPUs (AMD EPYC, Intel Xeon).", "relaxation of the lowest candidates by B3LYP-D4 in C-PCM water, in PySCF, 2 runs (17 atoms): 216 to 218 s each on 8 vCPUs (AMD EPYC, Intel Xeon).", "vibrations by B3LYP-D4 in C-PCM water, in PySCF, 2 runs (17 atoms): 328 to 355 s each on 16 vCPUs (AMD EPYC).", "def2-TZVPD single points in PySCF, in four functionals in SMD water, and in ωB97M-V also in C-PCM and a vacuum, 5 runs (3 to 17 atoms): 18 to 475 s each on 4 vCPUs (AMD EPYC).", "relaxation of the lowest candidates by B3LYP-D4 in C-PCM water, in PySCF, 3 runs (3 to 13 atoms): 17 to 154 s each on 4 vCPUs (AMD EPYC, Intel Xeon).", "vibrations by B3LYP-D4 in C-PCM water, in PySCF, 3 runs (3 to 13 atoms): 7 to 196 s each on 4 vCPUs (AMD EPYC, Intel Xeon).", "search by a learned potential (OrbMol-v2) plus a model of solvation, 2 runs (3 to 10 atoms): 10 to 211 s each on 4 vCPUs (AMD EPYC)."]}